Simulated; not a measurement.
{"formula": "K2Fe2O(BO3)2", "space_group": "P321", "property": "refractive index and optical absorption", "method": {"name": "r²SCAN+U by independent particles, moved to HSE06's gap, without excitons, local fields, phonons or spin–orbit coupling", "program": "dft", "known_error": "We have no test on magnets, and in our tests on 54 other crystals with direct gaps over 1.2 eV, it missed the refractive index measured below the gap by 3% on average."}, "notes": ["In a magnet one shift for all transitions is crude, and those within an ion's own shell, which colour many such crystals, are missing.", "The onsets share the error of HSE06's gap. In our tests on 44 magnetic insulators of 3d metals, HSE06 missed the measured gap, mostly an edge of absorption, by 0.7 eV on average, and was usually too wide.", "The remaining notes are on the crystal's structure and ground state.", "In our tests on oxides, the gap in r²SCAN with a U missed measured ones by 0.5 eV on average, and was about as often too wide as too narrow.", "r²SCAN+U can choose the wrong magnetic order, or give one to a crystal that really has none."], "structure": {"cell": {"a": 8.771, "c": 8.58}, "sites": [["K", "3e", 0.3491, 0, 0], ["K", "3f", 0.3226, 0, 0.5], ["Fe", "2c", 0, 0, 0.2112], ["Fe", "2d", "1/3", "2/3", 0.3071], ["Fe", "2d", "1/3", "2/3", 0.731], ["B", "6g", 0.001, 0.6658, 0.7583], ["O", "1a", 0, 0, 0], ["O", "2d", "1/3", "2/3", 0.519], ["O", "6g", 0.0703, 0.8394, 0.2804], ["O", "6g", 0.1009, 0.5863, 0.2411], ["O", "6g", 0.1763, 0.7417, 0.7973]], "relaxed_in": "r²SCAN+U (U = 2.5 eV on Fe)", "starting_structure": "a measured one from the Crystallography Open Database"}, "values": {"refractive_index_at_long_wavelengths": 1.68, "electronic_permittivity": 2.83, "refractive_index_at_589_nm": 1.72, "refractive_index_at_589_nm_by_polarisation": {"across c": 1.71, "along c": 1.73}, "birefringence_at_long_wavelengths": 0.011, "birefringence_at_589_nm": 0.018, "abbe_number": 27, "onset_of_direct_absorption_at_1_per_μm_eV": 4.56, "onset_above_band_gap_eV": 0.05, "onset_of_direct_absorption_at_10_per_μm_eV": 4.8, "direct_absorption_at_589_nm_per_μm": 0, "efficiency_of_an_ideal_solar_cell_0.5_μm_thick_by_direct_absorption_percent": 0.0}, "ground_state": {"method": "r²SCAN+U", "program": "dft", "energy_above_hull_meV_per_atom": 18, "magnetic_order": "ferrimagnetic"}, "notes_on_the_results": {"notes": ["Every transition is moved up by 1.19 eV, which makes the least direct gap 4.53 eV, as in HSE06. The band gap in HSE06 is 4.51 eV, and without phonons nothing is absorbed between the two.", "The transition across r²SCAN+U's least direct gap, at Γ, is weak: its Kane energy 2|p|²/m is 0.03 eV, as a mean over polarisations (0.01 across c and 0.07 along c). Several states lie at each end, and the Kane energy is summed over those at one end. The first transition at that point whose mean Kane energy is 1 eV or more lies 0.86 eV higher.", "The polarisations' onsets lie close together: their spread, from where one reaches 1 per μm to where all do, is 0.06 eV.", "Up to 12 eV, the mean ε₂, smoothed by 0.1 eV, has peaks of 3.3 at 5.8 eV, 0.86 at 7.9 eV and 2.3 at 10.6 eV.", "The remaining notes are on the crystal's structure and ground state.", "Its opposed Fe moments are equal, as in an antiferromagnet, and it counts as ferrimagnetic only because no symmetry relates their sites."]}, "run_times": {"this_property": ["HSE06 single point with band energies (39 atoms, 12 k-points, bands at 3 k-points, spin-polarised): 2.5 min on 16 vCPUs (AMD EPYC).", "r²SCAN+U single point with independent-particle optics (39 atoms, 150 k-points, 297 bands, k·p interpolation between the k-points, spin-polarised): 4.4 min on 16 vCPUs (AMD EPYC).", "r²SCAN+U single point with independent-particle optics (39 atoms, 150 k-points, 1 k-point for the optics, 92 empty bands, spin-polarised): 3.1 min on 16 vCPUs (AMD EPYC).", "Together these used 2.7 vCPU-hours."]}}